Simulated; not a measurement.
{"material": "amorphous SiO₂/largely crystalline HfO₂ with an oxide layer of P", "family": "dipole layers between amorphous silica and largely crystalline hafnia", "design": {"dopant": "P", "codopant": null, "share": 50}, "added_cations_1e14_per_cm2": {"P": 7.26}, "method": "Learned potentials made this structure. NEP89 quenched the two films, and PET-MAD relaxed them, and then, with every mass set to 25 u, melted the middle of the stack at 5000 K, held it at 3200 K for 4.5 ps, cooled it to 1400 K in 9 ps and then to 100 K, and relaxed it. r²SCAN at 500 eV (PAW, Γ point, dipole correction) then relaxed it for up to 12 steps, towards 0.12 eV/Å. Atoms tagged 0 stayed where the potentials put them, and those tagged 2 moved as one body. The undoped stacks' and crystalline oxides' values were calculated beforehand in the DFT code, with the same PAW files. A threshold shift is the vacuum step of a blank, which is the same stack with a layer of HfO₂, less this stack's. In trials with P alone, no chain of bonds joined the silica to the hafnia in 3 of 16 cells. The shift of such a cell is that of two separate faces with the oxide between them, and not of a bonded gate stack.", "check_against_measurements": "This method missed its check: for six elements, differences between mean shifts were 0.32 V off, where 0.25 was allowed and predicting no change gives 0.44. That supports a large change's direction, and not its size. The other quantities are unchecked. No measured shift was compared for P.", "limits": "There is no silicon channel, gate metal or fixed charge, and the layer was put at the interface by hand. The potentials have no explicit long-range electrostatics. PET-MAD's energies favour large dipoles more than r²SCAN's do, so it probably exaggerates differences between layers. The slab's free faces can set its gap. The melt's height is fixed by an assumed volume for each oxide, which the added thickness mostly repeats.", "note": "This is one small glass. Its step scatters from glass to glass by 0.6 to 1.2 V, depending on the layer, so only the mean of many is a prediction. A state's shares are as the DFT code divides it among the atoms, and another division would give other shares.", "zero_of_the_shifts": "The blank only adds HfO₂ to HfO₂, which should shift nothing, yet its vacuum step lies 0.26 ± 0.05 V from that of the stack with no layer, for an unknown cause. So the zero of these shifts is unsure by about that much, and those from the blank were mostly more negative than the measured ones.", "threshold_shift_of_all_cells_V": {"mean": -0.386, "standard_error": 0.126, "cells": 123, "mean_from_the_stack_with_no_layer": -0.117}, "r2SCAN": {"vacuum_step_hafnia_less_silica_eV": -0.191, "slab_gap_eV": 4.135, "highest_filled_state_shares": {"O": 0.95, "Si": 0.0, "Hf": 0.05, "P": 0.0}, "lowest_empty_state_shares": {"O": 0.66, "Si": 0.32, "Hf": 0.01, "P": 0.01}, "threshold_shift_V": -1.231, "largest_force_left_eV_per_angstrom": 0.093, "dopants": {"P": {"effective_coordination_number": 3.85, "oxygen_bond_angstrom": 1.533, "share_of_its_oxygens_on_Si": 0.16, "share_of_its_oxygens_on_Hf": 0.77}}, "Si_O_Si_bridges": 43, "oxygens_on_one_Si": 10, "O_O_bonds": 0}, "structure_from_the_learned_potentials": {"cell_angstrom": [10.5, 10.5, 31.0], "elements": "O O Si O O O O O O Si Si O Si Si Si O O O Si O O O Si O O O Si Si O O Si O O O Si O Si O O Si O O O O O Si O Si O Si Si O O Si Si Si O O O O O Si O O O O Si Si O O O O Hf Hf O Hf O O Hf O Hf O O Hf Hf O Hf O Hf O O O O O O Hf O O O O O Hf O Hf O O Hf Hf O O Hf O O O O O O O O O Hf O O O O Hf O O Hf Hf Hf O O Hf O Hf Hf O O O O O Hf O O O P O O P P P P O O O P O O P O O O O O O O O O O O P", "tags": "1000010001111101010001000001111010010001110111011001110010010001001010101112121211112221212222111111221111212121222121221211221211112222222211221111111111111111111111111111", "positions_angstrom": [[5.27, 4.766, 10.422], [2.27, 1.735, 8.683], [4.449, 5.534, 6.485], [8.019, 7.15, 5.493], [8.524, 3.012, 6.717], [9.992, 6.162, 10.753], [5.318, 6.712, 5.745], [0.569, 9.319, 8.933], [6.514, 10.289, 7.983], [3.29, 0.844, 9.681], [2.864, 7.674, 11.897], [5.628, 8.533, 9.775], [8.84, 2.803, 10.195], [2.717, 1.637, 12.574], [6.81, 8.898, 8.801], [6.124, 2.226, 12.191], [5.598, 1.404, 6.12], [8.316, 9.058, 9.437], [6.651, 0.181, 6.385], [6.735, 7.722, 7.691], [9.37, 0.597, 8.136], [1.274, 2.564, 12.568], [8.494, 4.187, 7.83], [1.124, 5.967, 8.608], [9.398, 8.479, 7.184], [2.342, 7.92, 7.462], [1.857, 1.486, 7.095], [9.16, 5.273, 11.852], [4.883, 1.132, 10.028], [1.847, 8.177, 13.022], [5.173, 5.721, 11.766], [7.057, 4.287, 8.53], [3.805, 2.851, 12.531], [2.818, 5.676, 6.391], [5.484, 4.293, 8.875], [8.288, 6.004, 12.966], [4.62, 2.615, 6.618], [8.17, 0.663, 5.948], [8.886, 5.684, 7.414], [5.562, 8.671, 11.366], [2.647, 0.949, 11.144], [3.682, 6.268, 12.105], [1.88, 10.378, 6.863], [4.011, 8.829, 11.783], [8.389, 4.059, 11.114], [1.044, 6.068, 10.219], [4.791, 5.529, 8.081], [1.922, 5.562, 15.15], [6.348, 10.118, 11.617], [1.972, 9.331, 8.097], [1.638, 6.504, 7.142], [6.035, 7.139, 11.827], [10.282, 4.606, 12.875], [1.327, 4.255, 12.585], [9.27, 1.555, 6.813], [6.573, 7.714, 6.071], [1.946, 7.362, 10.588], [0.367, 1.914, 6.536], [4.869, 4.063, 5.886], [7.541, 1.765, 10.142], [4.868, 2.918, 8.219], [9.285, 6.987, 6.531], [3.149, 9.836, 9.089], [5.568, 4.606, 12.91], [9.59, 3.572, 8.858], [6.321, 9.27, 5.598], [6.228, 1.15, 10.961], [9.541, 9.507, 8.44], [0.497, 0.217, 12.466], [3.066, 2.214, 6.298], [1.644, 4.775, 11.082], [0.346, 6.641, 6.14], [3.461, 3.09, 19.769], [8.612, 4.665, 21.152], [10.237, 8.241, 22.062], [3.09, 0.709, 23.97], [6.961, 8.418, 21.632], [8.34, 9.801, 23.491], [5.181, 9.196, 21.311], [6.588, 7.396, 25.504], [9.52, 1.861, 20.23], [5.342, 2.072, 19.842], [1.71, 4.282, 19.39], [9.217, 5.964, 14.774], [10.089, 5.957, 23.981], [3.086, 4.583, 25.455], [8.343, 3.292, 25.078], [3.194, 9.074, 15.289], [4.841, 8.544, 25.075], [1.678, 4.855, 16.548], [1.341, 7.073, 23.689], [4.838, 1.827, 23.684], [4.84, 7.075, 23.686], [3.087, 9.833, 25.438], [6.599, 5.539, 21.547], [8.753, 9.223, 21.478], [10.145, 3.197, 21.564], [1.46, 8.368, 19.755], [8.742, 7.833, 15.313], [9.674, 0.534, 21.702], [10.088, 7.395, 25.504], [3.09, 5.956, 23.981], [3.228, 9.285, 21.666], [1.338, 4.461, 21.415], [1.476, 0.078, 17.155], [10.185, 5.667, 21.848], [6.589, 5.959, 23.978], [1.472, 9.673, 14.203], [10.093, 2.142, 25.498], [9.284, 4.776, 16.314], [8.34, 8.547, 25.076], [7.447, 2.831, 21.109], [8.345, 4.551, 23.498], [1.344, 1.827, 23.679], [1.335, 9.798, 23.491], [7.706, 0.966, 19.63], [6.592, 9.839, 25.447], [2.72, 1.851, 18.348], [4.845, 9.8, 23.492], [10.094, 4.585, 25.455], [1.694, 8.065, 21.652], [3.09, 2.139, 25.504], [6.05, 5.735, 19.012], [2.494, 6.155, 21.783], [4.835, 4.549, 23.499], [4.839, 3.292, 25.079], [0.661, 8.484, 15.835], [6.59, 4.586, 25.449], [0.784, 8.77, 18.007], [5.718, 7.734, 18.46], [0.122, 4.416, 17.747], [2.6, 2.81, 21.41], [8.338, 7.076, 23.687], [10.092, 0.708, 23.971], [6.59, 2.145, 25.5], [1.34, 8.542, 25.076], [6.59, 0.71, 23.972], [3.092, 7.393, 25.507], [10.089, 9.837, 25.446], [8.341, 1.826, 23.684], [9.291, 8.679, 19.489], [0.495, 2.456, 17.295], [1.342, 3.291, 25.077], [1.34, 4.547, 23.496], [2.248, 4.608, 13.85], [5.358, 2.724, 14.586], [3.427, 7.874, 16.17], [9.265, 2.026, 13.256], [9.319, 3.804, 19.296], [6.631, 1.65, 20.521], [5.515, 5.736, 20.454], [8.871, 7.326, 18.863], [9.67, 9.009, 15.7], [0.584, 6.312, 14.657], [7.645, 7.6, 17.976], [0.524, 0.935, 19.238], [5.251, 3.078, 13.185], [4.89, 7.172, 20.483], [2.706, 0.726, 13.85], [10.293, 1.533, 12.358], [10.118, 6.854, 18.053], [2.565, 7.843, 17.434], [5.416, 9.422, 19.351], [10.064, 1.906, 10.841], [8.528, 6.317, 19.925], [9.407, 9.528, 17.095], [4.889, 7.776, 16.652], [3.197, 6.585, 15.301], [9.874, 9.997, 14.568], [6.288, 0.623, 21.66], [4.46, 4.664, 20.541], [1.326, 1.357, 17.964]]}, "structure_after_r2SCAN": {"cell_angstrom": [10.5, 10.5, 31.0], "elements": "O O Si O O O O O O Si Si O Si Si Si O O O Si O O O Si O O O Si Si O O Si O O O Si O Si O O Si O O O O O Si O Si O Si Si O O Si Si Si O O O O O Si O O O O Si Si O O O O Hf Hf O Hf O O Hf O Hf O O Hf Hf O Hf O Hf O O O O O O Hf O O O O O Hf O Hf O O Hf Hf O O Hf O O O O O O O O O Hf O O O O Hf O O Hf Hf Hf O O Hf O Hf Hf O O O O O Hf O O O P O O P P P P O O O P O O P O O O O O O O O O O O P", "tags": "1000010001111101010001000001111010010001110111011001110010010001001010101112121211112221212222111111221111212121222121221211221211112222222211221111111111111111111111111111", "positions_angstrom": [[5.253, 4.773, 10.418], [2.27, 1.735, 8.683], [4.449, 5.534, 6.485], [8.019, 7.15, 5.493], [8.524, 3.012, 6.717], [9.981, 6.159, 10.738], [5.318, 6.712, 5.745], [0.569, 9.319, 8.933], [6.514, 10.289, 7.983], [3.279, 0.842, 9.695], [2.837, 7.689, 11.92], [5.621, 8.543, 9.768], [8.821, 2.816, 10.197], [2.686, 1.641, 12.605], [6.81, 8.898, 8.801], [6.09, 2.248, 12.16], [5.598, 1.404, 6.12], [8.315, 9.057, 9.433], [6.651, 0.181, 6.385], [6.735, 7.722, 7.691], [9.37, 0.597, 8.136], [1.257, 2.576, 12.577], [8.494, 4.187, 7.83], [1.124, 5.967, 8.608], [9.398, 8.479, 7.184], [2.342, 7.92, 7.462], [1.857, 1.486, 7.095], [9.136, 5.282, 11.848], [4.873, 1.13, 10.02], [1.832, 8.201, 13.052], [5.146, 5.731, 11.764], [7.057, 4.287, 8.53], [3.78, 2.852, 12.602], [2.818, 5.676, 6.391], [5.484, 4.293, 8.875], [8.251, 6.021, 12.938], [4.62, 2.615, 6.618], [8.17, 0.663, 5.948], [8.886, 5.684, 7.414], [5.542, 8.679, 11.361], [2.648, 0.966, 11.161], [3.661, 6.282, 12.119], [1.88, 10.378, 6.863], [3.988, 8.838, 11.768], [8.355, 4.079, 11.091], [1.036, 6.069, 10.228], [4.791, 5.529, 8.081], [1.756, 5.61, 15.184], [6.331, 10.126, 11.609], [1.972, 9.331, 8.097], [1.638, 6.504, 7.142], [6.011, 7.147, 11.815], [10.241, 4.57, 12.827], [1.294, 4.268, 12.598], [9.27, 1.555, 6.813], [6.573, 7.714, 6.071], [1.921, 7.372, 10.607], [0.367, 1.914, 6.536], [4.869, 4.063, 5.886], [7.529, 1.77, 10.136], [4.868, 2.918, 8.219], [9.285, 6.987, 6.531], [3.149, 9.836, 9.089], [5.534, 4.611, 12.903], [9.59, 3.572, 8.858], [6.321, 9.27, 5.598], [6.215, 1.155, 10.956], [9.541, 9.507, 8.44], [0.456, 0.224, 12.449], [3.066, 2.214, 6.298], [1.644, 4.782, 11.091], [0.346, 6.641, 6.14], [3.282, 3.18, 19.821], [8.427, 4.771, 21.233], [10.026, 8.338, 22.137], [2.904, 0.821, 24.036], [6.772, 8.503, 21.708], [8.153, 9.912, 23.557], [4.999, 9.292, 21.395], [6.402, 7.507, 25.57], [9.327, 1.957, 20.29], [5.158, 2.176, 19.908], [1.519, 4.384, 19.44], [9.05, 6.043, 14.824], [9.903, 6.068, 24.047], [2.9, 4.694, 25.52], [8.157, 3.404, 25.143], [3.044, 9.126, 15.392], [4.655, 8.655, 25.141], [1.503, 4.926, 16.586], [1.155, 7.184, 23.754], [4.652, 1.939, 23.75], [4.654, 7.186, 23.752], [2.901, 9.945, 25.504], [6.402, 5.619, 21.608], [8.56, 9.329, 21.555], [9.955, 3.305, 21.609], [1.248, 8.505, 19.838], [8.599, 7.921, 15.313], [9.497, 0.638, 21.75], [9.902, 7.506, 25.57], [2.904, 6.068, 24.047], [3.045, 9.37, 21.723], [1.153, 4.564, 21.484], [1.308, 0.161, 17.193], [10.001, 5.771, 21.903], [6.403, 6.071, 24.044], [1.389, 9.684, 14.248], [9.907, 2.254, 25.563], [9.144, 4.858, 16.342], [8.154, 8.658, 25.142], [7.273, 2.922, 21.163], [8.159, 4.663, 23.564], [1.158, 1.938, 23.745], [1.149, 9.91, 23.556], [7.514, 1.058, 19.688], [6.406, 9.95, 25.513], [2.532, 1.92, 18.423], [4.659, 9.911, 23.558], [9.908, 4.696, 25.521], [1.49, 8.18, 21.745], [2.904, 2.251, 25.57], [5.879, 5.82, 19.085], [2.292, 6.271, 21.829], [4.649, 4.66, 23.564], [4.653, 3.404, 25.145], [0.518, 8.512, 15.875], [6.404, 4.697, 25.515], [0.605, 8.866, 18.087], [5.55, 7.822, 18.551], [-0.047, 4.5, 17.828], [2.421, 2.909, 21.455], [8.152, 7.187, 23.752], [9.906, 0.819, 24.037], [6.404, 2.257, 25.566], [1.154, 8.654, 25.141], [6.404, 0.821, 24.038], [2.906, 7.504, 25.573], [9.903, 9.948, 25.512], [8.155, 1.938, 23.75], [9.102, 8.788, 19.539], [0.341, 2.546, 17.335], [1.156, 3.403, 25.143], [1.154, 4.659, 23.562], [2.158, 4.656, 13.891], [5.433, 2.733, 14.584], [3.248, 7.911, 16.267], [9.224, 2.036, 13.232], [9.149, 3.912, 19.341], [6.448, 1.746, 20.579], [5.324, 5.823, 20.52], [8.69, 7.426, 18.935], [9.548, 9.073, 15.717], [0.421, 6.336, 14.631], [7.47, 7.694, 18.038], [0.315, 1.006, 19.265], [5.249, 3.083, 13.194], [4.709, 7.263, 20.552], [2.643, 0.719, 13.872], [10.266, 1.544, 12.351], [9.933, 6.934, 18.129], [2.372, 7.886, 17.518], [5.24, 9.507, 19.424], [10.056, 1.932, 10.837], [8.334, 6.438, 20.008], [9.251, 9.608, 17.092], [4.709, 7.806, 16.741], [3.019, 6.649, 15.361], [9.795, 10.039, 14.568], [6.101, 0.728, 21.72], [4.252, 4.77, 20.591], [1.144, 1.436, 18.015]]}, "run_times": ["melt and quench of 2 cells with the learned potential PET-MAD, 64 runs (172 atoms): 2,562 to 6,478 s each on 4 vCPUs (AMD EPYC, Intel Xeon).", "r²SCAN relaxation, 127 runs (172 atoms): 106 to 929 s each on 16 vCPUs (AMD EPYC, Intel Xeon).", "HSE06 single point, 4 runs (172 atoms): 365 to 768 s each on 16 vCPUs (AMD EPYC, Intel Xeon)."]}